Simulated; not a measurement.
{"formula": "LuBiO3", "space_group": "R-3", "property": "effective masses", "method": {"name": "r²SCAN without spin–orbit coupling or phonons, as the bare bands' conductivity masses, averaged over each edge's carriers at 300 K", "program": "The DFT code and BoltzTraP2 26.3.1"}, "notes": ["A carrier's mass is the harmonic mean over directions.", "The distance to the next band is the least at one k-point, among the states within 0.1 eV of the edge.", "Spin–orbit coupling on its heavy atoms can change the masses markedly.", "r²SCAN puts lutetium's filled 4f level too high, so it may form the valence top here or mix into it, where a real crystal's doesn't.", "Coordinates of k are in the reciprocal axes of the conventional cell.", "The remaining notes are on the crystal's structure and ground state.", "With spin–orbit coupling a gap in r²SCAN is usually too narrow, so it needn't be nearer the real one than the gap without."], "caution": "Some of these results are doubtful; see the notes after them.", "values": {"electron_mass_mₑ": 0.75, "electron_masses_by_direction_mₑ": {"in the ab plane": 1.4, "along c": 0.38}, "electron_density_of_states_mass_mₑ": 0.92, "effective_density_of_conduction_states_at_300_K_per_cm3": 2.2e+19, "conduction_bottom_at": "zone-boundary point k = (0, 0, 1.5)", "distance_to_the_next_conduction_band_eV": 2.04, "hole_mass_mₑ": 3.5, "hole_masses_by_direction_mₑ": {"in the ab plane": 2.7, "along c": 8.4}, "hole_density_of_states_mass_mₑ": 4.5, "effective_density_of_valence_states_at_300_K_per_cm3": 2.4e+20, "valence_top_at": "zone-boundary point k = (0, 0, 1.5)", "distance_to_the_next_valence_band_eV": 0.05}, "structure": {"cell": {"a": 5.924, "c": 14.685}, "sites": [["Lu", "6c", 0, 0, 0.1412], ["Bi", "6c", 0, 0, 0.359], ["O", "18f", 0.0459, 0.2942, 0.7478]], "relaxed_in": "r²SCAN", "starting_structure": "a calculated one from the Materials Project"}, "ground_state": {"method": "r²SCAN", "program": "dft", "energy_above_hull_meV_per_atom": 69, "magnetic_order": "none"}, "notes_on_the_results": {"notes": ["The remaining notes are on the crystal's structure and ground state.", "Another structure of this formula, one built by analogy in space group C2/c, lies 38 meV per atom below the crystal.", "Without spin–orbit coupling, a wide gap in r²SCAN of an oxide of Bi is typically within about 10% of the measured edge of absorption."], "on_the_method": {"known_error": "We have no test on bands as narrow as its holes', whose masses depend strongly on the functional, and whose real carriers often hop as small polarons."}}, "run_times": {"this_property": ["r²SCAN single point with band energies, 3 runs (10 atoms, 4×4×4 k-mesh): from 8 s (bands at 1 k-point) to 19 s (bands at 105 k-points) on 4 vCPUs (AMD EPYC), summing to 41 s.", "r²SCAN single point with band energies, 4 runs (10 atoms, 4×4×4 k-mesh): from 8 s (bands at 215 k-points) to 11 s (bands at 286 k-points) on 16 vCPUs (AMD EPYC), summing to 39 s.", "BoltzTraP2, band interpolation and Boltzmann transport (10 atoms, 3 bands, 638 irreducible k-points): 30 s on 4 vCPUs (AMD EPYC).", "Together these used 15 vCPU-minutes."]}}